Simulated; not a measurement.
{"formula": "RbLi3(NO3)4", "space_group": "R32", "property": "spin–orbit splittings at the band edges", "method": {"name": "r²SCAN with spin–orbit coupling", "program": "dft", "known_error": "In our tests on 11 semiconductors with no atom heavier than tellurium, r²SCAN's split-off energies were typically 5% under the measured ones (in Carrier and Wei, arXiv:cond-mat/0403409), while its gaps are usually too narrow, and its spin splittings have had only one test against measurement (Sakano et al., arXiv:1205.3005)."}, "notes": ["The bands, and so the gap, were made self-consistent with spin–orbit coupling, with no atom moved.", "Coordinates of k are in the reciprocal axes of the conventional cell.", "The remaining notes are on the crystal's structure and ground state.", "The gap in r²SCAN is typically 20 to 30% too narrow, by our tests."], "structure": {"cell": {"a": 9.78, "c": 8.375}, "sites": [["Rb", "3a", 0, 0, 0], ["Li", "9d", 0.5381, 0, 0], ["N", "3b", 0, 0, 0.5], ["N", "9e", 0.4564, 0, 0.5], ["O", "9e", 0.5857, 0, 0.5], ["O", "9e", 0.8717, 0, 0.5], ["O", "18f", -0.0001, 0.2122, 0.7917]], "relaxed_in": "r²SCAN", "starting_structure": "a calculated one from the Alexandria database"}, "values": {"r²SCAN_gap_without_the_coupling_eV": 3.24, "r²SCAN_gap_with_the_coupling_eV": 3.24, "valence_top_at": "zone-boundary point k = (0, 1, 0.5)", "conduction_bottom_at": "zone-boundary point k = (0, 1, 0.5)", "valence_spin_splitting_meV": 0, "valence_spin_splitting_coefficient_α_eV_Å": "under 0.05", "conduction_spin_splitting_meV": 0, "conduction_spin_splitting_coefficient_α_eV_Å": "under 0.05"}, "ground_state": {"method": "r²SCAN", "program": "dft", "energy_above_hull_meV_per_atom": 46, "magnetic_order": "none"}, "notes_on_the_results": {"notes": ["Without the coupling, neither edge is a threefold level that lies clear of the other bands, so no split-off energy is given.", "Spins at the valence edge: the band's two branches lie within 1 meV of each other. Near the zone-boundary point k = (0, 1, 0.5) they have no splitting that is linear in k, or one with a coefficient under 0.05 eV Å.", "Spins at the conduction edge: the band's two branches lie within 1 meV of each other. Near the zone-boundary point k = (0, 1, 0.5) they have no splitting that is linear in k, or one with a coefficient under 0.05 eV Å."]}, "run_times": {"this_property": ["r²SCAN+SOC single point with band energies (20 atoms, 54 k-points, with a search for the band edges over many further k-points): 42 s on 16 vCPUs (Intel Xeon)."]}}